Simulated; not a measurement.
{"material": "WSSe (Se–W–S from the bottom) on WSSe (S–W–Se from the bottom), parallel, at −2% biaxial strain", "series": ["WSSe (Se–W–S from the bottom) on WSSe (S–W–Se from the bottom), parallel: the biaxial strain changes"], "method": "Plane-wave PAW DFT in VASP, with static nuclei and a dipole correction, for a free-standing stack. It's relaxed in r²SCAN+rVV10 at 380 eV and 12×12 k-points, and again in each of rev-vdW-DF2, optB86b-vdW and LDA, on that method's own lattice. The lattice is the lone layer's, with the stated strain (positive is tensile). HSE06-D3(BJ) gives single points on the r²SCAN+rVV10 structures, at 350 eV and 9×9 k-points. Levels are generalised Kohn–Sham ones, on the mesh and the lines of symmetry, or for HSE06 on its mesh and at the main method's edges and valleys. Spin–orbit coupling is left out unless it's named, and starts with spin were tried in r²SCAN+rVV10. Each layer's type of structure is assumed, and it may never have been made in that form. The whole upper layer is shifted along the cell's long diagonal, and at each shift only its mean place in the plane is held. Each stacking keeps its symmetry, which in the hollows is threefold. Barriers and stresses are read from a Fourier series through those energies and slopes. Real bilayers switch by moving their walls, so the barrier gives no coercive field. The FFT grids are set by hand, so that compared runs share them, and VASP warns wherever one is under its accurate size.", "definitions": "In the eclipsed stacking the facing anions lie over each other, and the hollow ones are a third and two thirds of the cell's long diagonal from it. A stacking's letters are its planes' sites from the bottom, with capitals for the anions and a space between layers. Two layers are parallel if the sites run the same way from the first plane of each to its second. The binding energy is against the layers alone on the same lattice, per area of one interface, and a spacing is between the facing planes of atoms. The potential's step is the electrostatic potential in the vacuum above less that below, and so is positive where the dipole points up. An electron's vacuum level is that much higher below than above. The polarisation is the dipole per area, which is ε₀ times the step. The moved electrons are those that cross the middle of a gap as the layers are put together.", "known_errors": ["Against measurements, r²SCAN+rVV10's mean absolute error, as a share of their mean, is 16% for the steps of BN's and four dichalcogenides' parallel stacks of 2 to 6 layers (chiefly Wang et al., arXiv:2108.07659, and Cao et al., arXiv:2407.20303; 14 values, mostly too low; 18% in changes between like cases, with 13 of 16 the right way; mark met); 2.8% for a BN bilayer's steps up to 1.7 GPa (arXiv:2609.30491; 5 values, mostly too high; 13% in changes between like cases, with 10 of 10 the right way; mark met); 6% for the splittings at K between the layers of WSe₂ (2 values; 36% in changes between like cases, with 1 of 1 the right way; mark met); 7% for bilayers' shear modes (10 values, mostly too low; 29% in changes between like cases, with 4 of 4 the right way; mark met); 6% for their breathing modes (7 values, mostly too low; 48% in changes between like cases, with 5 of 5 the right way; mark met); 51% for a shear wall's width in WS₂ (Weston et al., arXiv:1911.12664, who don't define it; 1 value, too high; mark missed); 0.3% for hexagonal layers' lattice constants, against their bulk crystals' (11 values, mostly too high; 2.2% in changes between like cases, with 53 of 53 the right way; mark met); 1.6% for the distances between layers' middles, against their bulk crystals' (13 values, mostly too high; 3.4% in changes between like cases, with 67 of 67 the right way; mark met). The marks are our own, and were set beforehand.", "Barriers and binding energies weren't checked against measurements. In an early sample of these bilayers, the bridge's energy differs from the RPA's by 6% (40 cases, and 30% at worst) in r²SCAN+rVV10, and by 77% (40 cases, mostly above, and 124% at worst) in HSE06-D3(BJ). Neither the RPA nor HSE06-D3(BJ) has its own spacings, on which that energy depends steeply.", "The LDA has no long-range dispersion. Its binding energies in an early sample of bilayers differ from r²SCAN+rVV10's by 34% (144 cases, mostly below, and 50% at worst).", "In an early sample, Quantum ESPRESSO differs from VASP by 7% (47 cases, mostly below, and at worst −9.9 against +1.9 mV) in the step, and 11% (56 cases, mostly below, and 18% at worst) in the bridge's energy. Each such percentage is the sum of the differences' sizes over the sum of the values'. A later case can differ by more than the sample's worst.", "A Janus layer's own step differs between the codes through Quantum ESPRESSO's potentials, which were made for PBE. In one MoSSe layer its step is 11% under VASP's with PseudoDojo's and 5% over with SG15's, while harder potentials move VASP's by under 2%.", "Band edges and gaps weren't checked against measurements. These methods' gaps, HSE06's included, are usually under a free layer's quasiparticle gap."], "layers_from_the_bottom": [{"layer": "WSSe (S–W–Se from the bottom)", "structure": "trigonal prismatic (H)", "r²SCAN+rVV10": {"own_lattice_constant_A": 3.237, "strain_percent": -2.0, "size_of_its_own_step_V": 0.736}}, {"layer": "WSSe (Se–W–S from the bottom)", "structure": "trigonal prismatic (H)", "r²SCAN+rVV10": {"own_lattice_constant_A": 3.237, "strain_percent": -2.0, "size_of_its_own_step_V": 0.736}}], "symmetry": "The two hollow stackings are each other's mirror images, with the same energy and opposite dipoles. So only the first is listed, and the bridge and the eclipsed stacking have no vertical dipole.", "lattice_constant_A": {"r²SCAN+rVV10": 3.172, "rev-vdW-DF2": 3.169, "optB86b-vdW": 3.167, "LDA": 3.127}, "binding_energy_in_the_lower_hollow_meV_per_A2": {"r²SCAN+rVV10": 21.93, "LDA": 11.81}, "stackings": {"first hollow": {"sites": "AbA BcB", "spacing_A": {"r²SCAN+rVV10": 3.359, "rev-vdW-DF2": 3.264, "optB86b-vdW": 3.279, "LDA": 3.174}, "potential's_step_mV": {"r²SCAN+rVV10": -28.6, "rev-vdW-DF2": -31.2, "optB86b-vdW": -28.9, "LDA": -38.4, "HSE06-D3(BJ)": -26.8}, "upward_force_left_on_the_upper_layer_eV_per_A_per_cell": {"HSE06-D3(BJ)": -0.165}, "electrons_moved_up_1e12_per_cm2": {"r²SCAN+rVV10": [0.8]}, "rise_of_the_mean_potential_at_the_atoms_between_the_layers_mV": {"r²SCAN+rVV10": -27.0, "rev-vdW-DF2": -28.6, "rev-vdW-DF2 with spin–orbit coupling": -28.2, "optB86b-vdW": -26.5, "LDA": -34.6, "HSE06": -25.4}, "shear_mode_of_rigid_layers_per_cm": {"r²SCAN+rVV10": 13.7, "optB86b-vdW": 14.5, "LDA": 16.1}, "breathing_mode_of_rigid_layers_per_cm": {"r²SCAN+rVV10": 25.8, "rev-vdW-DF2": 26.6, "optB86b-vdW": 26.2, "LDA": 25.8}, "gap_eV": {"r²SCAN+rVV10": 1.671, "rev-vdW-DF2": 1.432, "rev-vdW-DF2 with spin–orbit coupling": 1.142, "optB86b-vdW": 1.441, "LDA": 1.431, "HSE06": 2.051}, "valence_and_conduction_edges_against_the_vacuum_above_eV": {"r²SCAN+rVV10": [-5.955, -4.284], "rev-vdW-DF2": [-5.947, -4.516], "rev-vdW-DF2 with spin–orbit coupling": [-5.743, -4.601], "optB86b-vdW": [-5.898, -4.457], "LDA": [-5.97, -4.539], "HSE06": [-6.129, -4.078]}, "their_places": {"r²SCAN+rVV10": ["K, with 1% and 99% on the layers from the bottom", "0.53 of the way from Γ to K, with 55% and 45% on the layers from the bottom"], "rev-vdW-DF2 with spin–orbit coupling": ["K, with 1% and 99% on the layers from the bottom", "0.56 of the way from Γ to K, with 56% and 44% on the layers from the bottom"], "HSE06": ["K, with 1% and 99% on the layers from the bottom", "0.53 of the way from Γ to K, with 55% and 45% on the layers from the bottom"]}, "splitting_of_the_top_two_filled_levels_at_K_meV": {"r²SCAN+rVV10": 37.0, "rev-vdW-DF2": 41.0, "rev-vdW-DF2 with spin–orbit coupling": 43.0, "optB86b-vdW": 38.0, "LDA": 52.0, "HSE06": 35.0}}, "bridge": {"sites": "midway between the hollows", "energy_over_the_first_hollow_meV_per_cell": {"r²SCAN+rVV10": 11.61, "LDA": 14.42, "HSE06-D3(BJ)": 25.36}, "spacing_A": {"r²SCAN+rVV10": 3.454, "LDA": 3.307}, "upward_force_left_on_the_upper_layer_eV_per_A_per_cell": {"HSE06-D3(BJ)": -0.156}}, "eclipsed": {"sites": "AbA AbA", "energy_over_the_first_hollow_meV_per_cell": {"r²SCAN+rVV10": 58.29, "LDA": 55.63, "HSE06-D3(BJ)": 120.28}, "spacing_A": {"r²SCAN+rVV10": 3.87, "rev-vdW-DF2": 3.797, "optB86b-vdW": 3.803, "LDA": 3.827}, "upward_force_left_on_the_upper_layer_eV_per_A_per_cell": {"HSE06-D3(BJ)": -0.128}}}, "sliding_between_the_hollows": {"change_in_the_step_from_the_first_to_the_second_mV": {"r²SCAN+rVV10": 57.3, "rev-vdW-DF2": 62.5, "optB86b-vdW": 57.9, "LDA": 76.8, "HSE06-D3(BJ)": 53.7}, "half_the_change_in_polarisation_pC_per_m": {"r²SCAN+rVV10": 0.254, "rev-vdW-DF2": 0.277, "optB86b-vdW": 0.256, "LDA": 0.34, "HSE06-D3(BJ)": 0.238}, "methods_agree_on_that_change's_sign": "yes", "barrier_from_the_lower_hollow_meV_per_cell": {"r²SCAN+rVV10": 11.61, "LDA": 14.42}, "barrier_from_the_lower_hollow_meV_per_A2": {"r²SCAN+rVV10": 1.332, "LDA": 1.703}, "largest_shear_stress_out_of_the_lower_hollow_MPa": {"r²SCAN+rVV10": 366.0, "LDA": 483.0}}, "lone_wall_between_opposite_domains": {"model": "These are worked out from each method's sliding curve and the layer's stiffness, by the continuum Frenkel–Kontorova model of two flat sheets that share the strain, and not from a cell with a wall in it. A shear wall runs along the slip, and a tensile one across it. The width is the slip over its steepest gradient.", "layer's_C11_and_C12_N_per_m": {"r²SCAN+rVV10": [168.5, 33.7], "rev-vdW-DF2": [160.3, 30.1], "optB86b-vdW": [161.3, 30.4], "LDA": [170.2, 30.9]}, "shear_wall's_energy_eV_per_nm": {"r²SCAN+rVV10": 0.914, "optB86b-vdW": 0.941, "LDA": 1.048}, "shear_wall's_width_nm": {"r²SCAN+rVV10": 5.15, "optB86b-vdW": 4.84, "LDA": 4.56}, "tensile_wall's_energy_eV_per_nm": {"r²SCAN+rVV10": 1.444, "optB86b-vdW": 1.477, "LDA": 1.638}, "tensile_wall's_width_nm": {"r²SCAN+rVV10": 8.14, "optB86b-vdW": 7.6, "LDA": 7.13}}, "r²SCAN+rVV10_along_the_long_diagonal": {"shift_from_the_eclipsed_stacking_A": [0.0, 0.916, 1.831, 2.289, 2.747], "energy_meV_per_cell": [58.29, 35.4, 0.0, 6.57, 11.61], "spacing_A": [3.87, 3.652, 3.359, 3.41, 3.454], "potential's_step_mV": [0.0, -4.8, -28.6, -18.4, 0.0]}, "r²SCAN+rVV10_structure_in_the_first_hollow": {"cell_A": [[2.747, -1.586, 0.0], [2.747, 1.586, 0.0], [0.0, 0.0, 24.0]], "fractional_positions": {"S": "0.0000 0.0000 0.2933; 0.3333 0.3333 0.7067", "W": "0.3333 0.3333 0.3581; 0.6667 0.6667 0.6419", "Se": "0.0000 0.0000 0.4300; 0.3333 0.3333 0.5700"}}, "run_times": ["r²SCAN+rVV10 relaxation in VASP, 8 runs (3 to 6 atoms): 51 to 248 s each on 8 vCPUs (AMD EPYC, Intel Xeon).", "r²SCAN+rVV10 relaxation in VASP, 4 runs (6 atoms): 227 to 323 s each on 16 vCPUs (AMD EPYC, Intel Xeon).", "r²SCAN+rVV10 single point and bands in VASP (6 atoms): 110 s on 16 vCPUs (AMD EPYC).", "r²SCAN+rVV10 single points in VASP (6 atoms): 501 s on 8 vCPUs (AMD EPYC).", "rev-vdW-DF2 relaxation in VASP, 10 runs (3 to 6 atoms): 45 to 220 s each on 8 vCPUs (AMD EPYC, Intel Xeon).", "rev-vdW-DF2 single point and bands in VASP (6 atoms): 108 s on 8 vCPUs (AMD EPYC).", "rev-vdW-DF2 single point and bands with spin–orbit coupling in VASP (6 atoms): 260 s on 16 vCPUs (AMD EPYC).", "rev-vdW-DF2 single points in VASP (6 atoms): 313 s on 8 vCPUs (AMD EPYC).", "optB86b-vdW relaxation in VASP, 10 runs (3 to 6 atoms): 32 to 288 s each on 8 vCPUs (AMD EPYC, Intel Xeon).", "optB86b-vdW single point and bands in VASP (6 atoms): 94 s on 8 vCPUs (AMD EPYC).", "optB86b-vdW single points in VASP (6 atoms): 214 s on 8 vCPUs (AMD EPYC).", "LDA relaxation in VASP, 10 runs (3 to 6 atoms): 25 to 182 s each on 8 vCPUs (AMD EPYC, Intel Xeon).", "LDA single point and bands in VASP (6 atoms): 92 s on 8 vCPUs (AMD EPYC).", "LDA single points in VASP (6 atoms): 232 s on 8 vCPUs (AMD EPYC).", "HSE06-D3(BJ) single point in VASP, 3 runs (6 atoms): 630 to 1,226 s each on 32 vCPUs (AMD EPYC, Intel Xeon).", "r²SCAN+rVV10 single points with spin in VASP (6 atoms): 425 s on 8 vCPUs (Intel Xeon).", "r²SCAN+rVV10 single points of the layers, together and alone, in VASP (6 atoms): 183 s on 8 vCPUs (AMD EPYC)."]}